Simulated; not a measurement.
{"formula": "Ti4Co3Ni", "space_group": "R-3m", "property": "magnetocrystalline anisotropy and orbital moments", "method": {"name": "r²SCAN with spin–orbit coupling, in the projected form, by second variation, summed by tetrahedra", "program": "dft", "known_error": "On 20 ferromagnetic metals in our tests, given their measured structures and orders, it had the measured easy direction for 16 and the anisotropy constant within a factor of two for 10, but another order can reverse its sign. r²SCAN has no unique form for spins that can tilt. On 60 random magnets with small cells, in the DFT code but with smearing, older PAW data and coarser k-meshes, the spin–orbit part in its multicollinear form, which we trust less, differed from the projected form's by a median of 21%, and had the other sign for 6. In the projected form, second variation came within 10% of self-consistent runs for 56 of the 58 of those that had both."}, "notes": ["The anisotropy is for 0 K, and includes the dipolar energy. We haven't tested the orbital moments against measurements.", "The remaining notes are on the crystal's structure and ground state.", "r²SCAN puts the magnetic metals Cr, Fe and Co too low in energy beside many of their compounds, so one that has been made can seem unstable, most of all where that element is among its competing phases.", "r²SCAN can give a metal moments that are too large, or that the real one lacks, and can choose the wrong order."], "values": {"anisotropy_constant_MJ_per_m3": -0.053, "anisotropy_energy_meV_per_magnetic_atom": -0.0089, "easy_plane_at_right_angles_to": "c", "direction_is_clear_of_the_k_point_error": true, "spin_magnetisation_T": 0.13, "orbital_moments_μB": {"spins along c": {"Ti1": -0.003, "Ti2": -0.016, "Co1": 0.044, "Co2": 0.046, "Ni": 0.032}, "spins along a": {"Ti1": -0.011, "Ti2": -0.008, "Co1": 0.045, "Co2": 0.046, "Ni": 0.032}}}, "structure": {"cell": {"a": 4.233, "c": 20.719}, "sites": [["Ti", "6c", 0, 0, 0.1247], ["Ti", "6c", 0, 0, 0.375], ["Co", "3a", 0, 0, 0], ["Co", "6c", 0, 0, 0.2494], ["Ni", "3b", 0, 0, 0.5]], "relaxed_in": "r²SCAN", "starting_structure": "a calculated one from the Alexandria database"}, "ground_state": {"method": "r²SCAN", "program": "dft", "energy_above_hull_meV_per_atom": 25, "magnetic_order": "ferrimagnetic"}, "notes_on_the_results": {"notes": ["In the calculated order, spins are opposed in all of the Co2–Ni pairs at 2.98 Å and in none of the Co1–Co2 pairs at 3.00 Å. An element's sites are numbered as they come in the structure. The real crystal's pattern can be another.", "Spin–orbit coupling is added to the collinear state by second variation. In r²SCAN the spin moments within atomic spheres are Ti1 −0.44, Ti2 −0.34, Co1 1.46, Co2 1.45, Ni −0.59 μB. The magnetic atoms are taken to be those of Co1, Co2 and Ni.", "The spins lie in the plane at right angles to c. Along c they cost 0.0089 meV per magnetic atom more, so K = −0.053 MJ/m³, to within about 0.005 from the k-points and how they are summed.", "In meV per magnetic atom, the energy along a less that along c is made of −0.0036 from spin–orbit coupling in second variation with smearing, −0.0016 from removing the smearing and −0.0036 from the dipolar fields between the atoms (without a sample's shape). Half the change in each element's spin–orbit energy is Ti −0.0018, Co +0.0007, Ni −0.0025. That splits what two elements cause together equally between them, and would add up to the first part if second order were exact.", "Orbital moments are means over a site's atoms, projected on orthogonalised (Löwdin) atomic orbitals, in second variation, and positive where parallel to the atom's spin.", "The anisotropy field 2|K|/M would be 1.03 T, but no field, magnetic hardness or energy product is given as a value where μ₀M is under 0.2 T.", "The dipolar part is summed over the spin density of the run without spin–orbit coupling. It leaves out each atom's field on itself, taking an atom to be all the points that lie nearest to it. With touching spheres as the atoms, it would be −0.0037 meV per magnetic atom, in place of −0.0036.", "In its projected form, r²SCAN sees the spin density only along the direction that is being tested, so a tilt of the spins away from that direction has no exchange field.", "The finest k-mesh has 3,136 points. The directions' energies are summed on it by tetrahedra, which have no smearing but converge more slowly with the k-mesh. The density, the spin and orbital moments and the elements' shares have a Gaussian smearing of 0.1 eV. The PAW data and the cutoff, of 561 eV, are the defaults of the DFT code."]}, "run_times": {"this_property": ["r²SCAN single point (8 atoms, 392 k-points, spin-polarised): 22 s on 4 vCPUs (Intel Xeon).", "NumPy and SciPy, dipolar sum over the spin density: 4 s on 4 vCPUs (Intel Xeon).", "r²SCAN single point with force-theorem magnetic anisotropy, continued from the converged state, 2 runs (8 atoms, 392 k-points, spin-polarised): 45 s and 3.1 min (3,136-point k-mesh for the non-self-consistent bands) on 4 vCPUs (Intel Xeon).", "Together these used 17 vCPU-minutes."]}}